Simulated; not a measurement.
{"formula": "InTaO4", "space_group": "P2/c", "property": "relaxed structure and ground state", "method": {"name": "r²SCANh", "program": "dft", "in_general": "The crystal is relaxed with density functional theory in a plane-wave PAW code, using r²SCANh, a hybrid of r²SCAN with a tenth of exact exchange, with spin. DFT starts from a learned potential's guess (PET-MAD or PET-OMat) where that lies near the starting structure, and from the starting structure too where the guess goes far. A few collinear magnetic orders are tried wherever a moment survives, and the relaxation keeps the starting symmetry unless such an order lowers it. All this is at 0 K, for perfectly ordered crystals, without zero-point energy, spin–orbit coupling, a Hubbard U or long-range dispersion forces. Here r²SCAN relaxes each crystal first and searches its magnetic orders. r²SCANh then relaxes it again on a coarser k-mesh, and its energy is corrected to the usual mesh by the change that r²SCAN shows between the two. That leaves an error of about 2 meV per atom in an insulator, and up to 20 in a metal. Where both functionals give a crystal no moments and a gap of over 0.15 eV, and r²SCAN shows that the coarser mesh displaces its structure, that is corrected in the same way."}, "structure": {"cell": {"a": 4.831, "b": 5.782, "c": 5.155, "beta": 91.32}, "sites": [["In", "2e", 0, 0.1769, 0.25], ["Ta", "2f", 0.5, 0.6733, 0.25], ["O", "4g", 0.2401, 0.1203, 0.5992], ["O", "4g", 0.2856, 0.3967, 0.0635]], "relaxed_in": "r²SCANh", "starting_structure": "a measured one from the Crystallography Open Database", "before_relaxation": {"space_group": "P2/c", "cell": {"a": 4.83, "b": 5.775, "c": 5.157, "beta": 91.43}, "sites": [["In", "2e", 0, 0.1784, 0.25], ["Ta", "2f", 0.5, 0.674, 0.25], ["O", "4g", 0.2398, 0.1191, 0.5986], ["O", "4g", 0.2848, 0.397, 0.0632]]}}, "values": {"volume_Å3_per_atom": 12.0, "density_g_per_cm3": 8.3, "formation_energy_eV_per_atom": -2.646, "band_gap_eV": 5.18, "least_direct_gap_eV": 5.37, "magnetic_order": "none"}, "measured": ["Measured at an unlisted temperature: a = 4.830 Å, b = 5.775 Å, c = 5.157 Å and β = 91.43° (Malingowski et al., Inorganic Chemistry, 2012; COD 4329321). The relaxed volume is 0.1% larger. In the measured cell, the relaxed fractional coordinates put every atom within 0.01 Å of its measured place."], "notes_on_the_results": {"notes": ["Relaxed InTaO₄: space group P2/c, 12 atoms in the primitive cell, 12.00 Å³ per atom, 8.30 g/cm³", "Neighbours: In has 6 O (2 at 2.12, 2 at 2.14 and 2 at 2.22 Å) [InO₆ octahedron, angles 79 to 106°]. Ta has 6 O (2 at 1.89, 2 at 1.98 and 2 at 2.12 Å) [TaO₆ octahedron, uneven bonds, angles 75 to 102°]. O1 has 1 Ta at 1.89 Å and 2 In at 2.14 and 2.22 Å. O2 has 2 Ta at 1.98 and 2.12 Å and 1 In at 2.12 Å. The shortest Ta–Ta distance is 3.26 Å, In–In 3.29 Å and In–Ta 3.60 Å.", "Formation energy: −2.646 eV per atom, from tetragonal In (space group I4/mmm), bcc Ta (space group Im-3m) and O₂ molecules.", "Magnetism: no moments.", "r²SCAN had relaxed the crystal to 12.09 Å³ per atom.", "Band gap (r²SCANh): 5.18 eV, indirect, from a point near k = (0.33, 0, −0.26) to a point near k = (0.13, 0, 0.45). The least direct gap is 5.37 eV, at a point near k = (0.09, 0, 0.4). On this structure r²SCAN's gap is 4.30 eV, and its least direct gap is 4.50 eV. Here k is in the reciprocal axes of the conventional cell."]}, "run_times": {"this_calculation": ["r²SCAN single point, 4 runs (12 atoms): from 5 s (24 k-points) to 14 s (72 k-points, spin-polarised) on 4 vCPUs (Intel Xeon), summing to 42 s.", "r²SCAN relaxation (12 atoms, 72 k-points, 6 steps): 8 s on 4 vCPUs (Intel Xeon).", "r²SCANh relaxation (12 atoms, 24 k-points, 6 steps): 48 s on 16 vCPUs (Intel Xeon).", "r²SCAN single point with band energies (12 atoms, 72 k-points, bands at 149 k-points): 6 s on 16 vCPUs (AMD EPYC).", "r²SCAN single point with band energies, 2 runs (12 atoms, 72 k-points): 6 s (bands at 21 k-points) and 8 s (bands at 20 k-points) on 4 vCPUs (Intel Xeon).", "r²SCANh single point with band energies (12 atoms, 36 k-points, bands at 8 k-points): 28 s on 16 vCPUs (AMD EPYC).", "Together these used 26 vCPU-minutes."]}}